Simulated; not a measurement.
{"formula": "Ca2CoNi2", "space_group": "Immm", "property": "magnetocrystalline anisotropy and orbital moments", "method": {"name": "r²SCAN with spin–orbit coupling, in the projected form, by second variation, summed by tetrahedra", "program": "dft", "known_error": "On 20 ferromagnetic metals in our tests, given their measured structures and orders, it had the measured easy direction for 16 and the anisotropy constant within a factor of two for 10, but another order can reverse its sign. r²SCAN has no unique form for spins that can tilt. On 60 random magnets with small cells, in the DFT code but with smearing, older PAW data and coarser k-meshes, the spin–orbit part in its multicollinear form, which we trust less, differed from the projected form's by a median of 21%, and had the other sign for 6. In the projected form, second variation came within 10% of self-consistent runs for 56 of the 58 of those that had both."}, "notes": ["The anisotropy is for 0 K, and includes the dipolar energy. We haven't tested the orbital moments against measurements.", "The remaining notes are on the crystal's structure and ground state.", "r²SCAN puts the magnetic metals Cr, Fe and Co too low in energy beside many of their compounds, so one that has been made can seem unstable, most of all where that element is among its competing phases.", "r²SCAN can give a metal moments that are too large, or that the real one lacks, and can choose the wrong order."], "caution": "Some of these results are doubtful; see the notes after them.", "structure": {"cell": {"a": 4.072, "b": 5.056, "c": 8.899}, "sites": [["Ca", "4i", 0, 0, 0.3041], ["Co", "2b", 0, 0.5, 0.5], ["Ni", "4g", 0, 0.2495, 0]], "relaxed_in": "r²SCAN", "starting_structure": "a calculated one from the Alexandria database"}, "values": {"anisotropy_constant_MJ_per_m3": 0.02, "anisotropy_energy_meV_per_magnetic_atom": 0.012, "easy_axis": "c", "hard_axis": "b", "direction_is_clear_of_the_k_point_error": false, "orbital_moments_μB": {"spins along c": {"Co": 0.069, "Ni": 0.037}, "spins along a": {"Co": 0.082, "Ni": 0.027}}}, "ground_state": {"method": "r²SCAN", "program": "dft", "energy_above_hull_meV_per_atom": 71, "magnetic_order": "antiferromagnetic"}, "notes_on_the_results": {"notes": ["In the calculated order, spins are parallel out to 5.06 Å, and opposed in all of the Co–Co pairs at 5.51 Å and in none at 6.49 Å. The real crystal's pattern can be another.", "Spin–orbit coupling is added to the collinear state by second variation. In r²SCAN the spin moments within atomic spheres are Co ±1.86, Ni ±0.40 μB. The magnetic atoms are taken to be those of Co.", "The easiest direction comes out as c. Spins along a cost 0.0116 meV per magnetic atom more, and along b, the hardest, 0.1108. The barrier between the first two is K = 0.0202 MJ/m³, to within about 0.0105 from the k-points and how they are summed. K is too near its error, so which direction is easier isn't settled.", "In meV per magnetic atom, the energy along a less that along c is made of +0.043 from spin–orbit coupling in second variation with smearing, +0.008 from removing the smearing and −0.040 from the dipolar fields between the atoms (without a sample's shape). Half the change in each element's spin–orbit energy is Ca −0.002, Co −0.183, Ni +0.226. That splits what two elements cause together equally between them, and would add up to the first part if second order were exact.", "Orbital moments are means over a site's atoms, projected on orthogonalised (Löwdin) atomic orbitals, in second variation, and positive where parallel to the atom's spin.", "The elements' parts nearly cancel, so second variation may be far off a self-consistent result.", "The dipolar part is summed over the spin density of the run without spin–orbit coupling. It leaves out each atom's field on itself, taking an atom to be all the points that lie nearest to it. With touching spheres as the atoms, it would be −0.042 meV per magnetic atom, in place of −0.040.", "In its projected form, r²SCAN sees the spin density only along the direction that is being tested, so a tilt of the spins away from that direction has no exchange field.", "The finest k-mesh has 1,728 points. The directions' energies are summed on it by tetrahedra, which have no smearing but converge more slowly with the k-mesh. The density, the spin and orbital moments and the elements' shares have a Gaussian smearing of 0.1 eV. The PAW data and the cutoff, of 561 eV, are the defaults of the DFT code."]}, "run_times": {"this_property": ["r²SCAN single point (10 atoms, 216 k-points, spin-polarised): 44 s on 4 vCPUs (Intel Xeon).", "NumPy and SciPy, dipolar sum over the spin density: 7 s on 4 vCPUs (Intel Xeon).", "r²SCAN single point with force-theorem magnetic anisotropy, continued from the converged state (10 atoms, 216 k-points, 1,728-point k-mesh for the non-self-consistent bands, spin-polarised): 10 min on 4 vCPUs (Intel Xeon).", "Together these used 45 vCPU-minutes."]}}